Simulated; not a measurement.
{"material": "amorphous Si₁₉Ge₁₀Se₅₄Te₁₇", "family": "infrared chalcogenide glasses", "design": {"base": "Se", "second": "Te", "second_percent": 17, "third": "Si", "third_percent": 19, "fourth": "Ge", "fourth_percent": 10}, "nominal_atomic_percent": {"Ge": 10.0, "Se": 54.0, "Si": 19.0, "Te": 17.0}, "method": "One cell of this glass, which learned potentials quenched from the melt and DFT then relaxed. One cell's values scatter about the glass's. The melts were cooled under a load, which was chosen to bring six trial glasses near their measured densities. So fast a quench leaves more disorder than a real glass has, and the composition may really crystallise or unmix. VASP then calculated the cells in r²SCAN+rVV10 at one k-point, without spin. A cell counts as relaxed if no force is over 0.15 eV/Å. A learned potential proposes how the ions follow a strain or a field, and directions in which it slides are pinned. That can leave one cell's modulus a fifth too high. The moduli are Voigt's averages, an upper bound. Neighbours are counted within 0.4 Å of the sum of their covalent radii but not across four-membered rings, and their means are over the atoms. The mean bond length averages each kind of bond's median. The formation energy is from the elements' crystals and molecules, whose runs had their own cutoff and k-meshes, with no correction. The electrons' responses are plain r²SCAN's. The spectrum is of independent electrons on a finer mesh, with the empty bands raised by HSE06's shift. Tauc's line is fitted where α is 100,000 to 400,000 per cm. The index is at 1550 nm, from that spectrum alone. The index leaves out the defects' absorption, below the Tauc gap or under 0.25 eV in r²SCAN. A nearly gapless cell's index can be a fifth from the others'.", "check_against_measurements": {"summary": "Against measurements on chalcogenide films and glasses, this method's mean error, and its root-mean-square error in a change, were: density 3% low and 4% (32 cases, and 1 with no value); Young's modulus 14% low and 20% (32 cases); index 7% high and 11% (18 cases); dielectric constant κ 4% high and 24% (8 cases, and 2 with no value); Tauc gap 22% low and 29% (27 cases). Over amorphous materials of all sorts, they were 1% high and 2% for 50 bond lengths, and 1% high and 13% for 53 coordination numbers. Between like materials the Tauc gap did no better than predicting no change. There were too few cases to judge dielectric constant κ. No formation energy or thermal conductivity was compared.", "properties": {"density": {"bar": "met", "least_change_taken_as_resolved": "10%"}, "Young's modulus": {"bar": "missed, with an error in a change of 20%, against a bar of 13% and 44% for predicting no change", "least_change_taken_as_resolved": "22%"}, "refractive index": {"bar": "missed, with an error in a change of 11%, against a bar of 3.5% and 22% for predicting no change", "least_change_taken_as_resolved": "13%"}, "mean bond length": {"bar": "missed, with an error in a change of 2.7% among films, against a bar of 2% and 22% for predicting no change", "least_change_taken_as_resolved": "4%"}, "mean coordination number": {"bar": "missed, with an error in a change of 13% (15% among films), against a bar of 10% and 69% for predicting no change", "least_change_taken_as_resolved": "17%"}}, "failed": {"Tauc gap, between like materials": "an error in a change of 29%, against a bar of 9% and 24% for predicting no change"}}, "atoms_in_the_cell": {"Ge": 10, "Se": 54, "Si": 19, "Te": 17}, "density_g_per_cm3": 3.802, "youngs_modulus_gpa": 11.062, "mean_coordination": 2.58, "mean_bond_length_angstrom": 2.382, "formation_energy_ev_per_atom": -0.255, "static_dielectric_constant": 7.607, "refractive_index": 2.389, "tauc_gap_ev": 1.342, "bulk_modulus_gpa": 9.666, "shear_modulus_gpa": 4.224, "electronic_dielectric_constant": 5.661, "hse06_gap_between_levels_at_gamma_ev": 1.791, "failures": [], "structure_from_the_learned_potential": {"cubic_cell_side_angstrom": 14.901, "positions_angstrom": {"Ge": [[12.65, 8.709, 5.725], [8.221, 6.056, 2.05], [4.942, 14.822, 10.246], [1.462, 0.991, 1.982], [4.613, 7.064, 9.761], [13.874, 0.814, 12.48], [2.494, 3.798, 0.79], [3.761, 10.79, 5.309], [7.9, 13.919, 0.511], [0.423, 13.105, 11.944]], "Se": [[5.638, 1.115, 4.993], [11.3, 6.968, 9.343], [14.022, 13.639, 4.862], [10.179, 4.482, 6.652], [4.637, 1.195, 12.249], [13.809, 4.844, 2.745], [0.2, 0.165, 10.587], [10.461, 9.595, 5.767], [8.703, 1.157, 7.177], [4.908, 4.286, 0.783], [5.601, 13.566, 14.829], [10.813, 12.304, 3.395], [6.149, 13.365, 7.243], [13.507, 10.076, 7.468], [2.515, 1.465, 14.866], [6.401, 4.153, 7.124], [11.535, 1.098, 12.176], [4.544, 5.285, 4.409], [12.643, 6.393, 6.083], [2.209, 13.75, 2.553], [8.152, 5.067, 14.803], [14.033, 1.311, 1.943], [6.785, 13.543, 11.081], [11.325, 13.149, 7.161], [14.398, 13.931, 13.96], [11.244, 1.148, 4.267], [2.344, 2.859, 3.303], [5.274, 1.722, 8.736], [14.314, 2.986, 13.307], [0.284, 6.643, 8.54], [1.435, 11.168, 5.118], [2.594, 14.536, 6.23], [13.978, 8.616, 3.728], [3.215, 13.358, 9.621], [8.251, 0.738, 13.795], [8.127, 4.457, 3.827], [6.395, 7.565, 2.089], [12.789, 3.808, 9.364], [1.183, 5.614, 5.285], [11.261, 3.148, 0.594], [3.904, 8.612, 4.455], [8.134, 14.824, 2.704], [11.243, 7.095, 0.291], [8.961, 3.854, 9.866], [14.166, 6.425, 11.824], [14.412, 2.331, 5.61], [10.342, 7.078, 2.469], [4.997, 12.323, 3.996], [8.918, 11.789, 0.126], [3.823, 6.572, 7.551], [11.274, 14.538, 0.712], [4.794, 10.243, 7.414], [11.035, 4.845, 12.448], [7.154, 7.594, 5.98]], "Si": [[11.364, 10.888, 7.447], [12.029, 2.989, 13.338], [1.391, 13.4, 4.672], [0.403, 3.826, 4.134], [13.516, 0.844, 4.108], [10.783, 4.774, 8.838], [1.243, 6.524, 10.633], [4.704, 6.012, 2.209], [10.405, 14.476, 2.823], [6.47, 0.694, 7.083], [10.924, 12.31, 1.107], [4.739, 13.993, 5.532], [6.315, 14.757, 12.999], [6.665, 5.456, 5.242], [13.35, 5.999, 9.707], [14.143, 6.424, 4.367], [8.484, 3.396, 7.676], [10.404, 5.06, 14.609], [4.962, 8.182, 6.421]], "Te": [[2.906, 12.3, 11.983], [2.427, 7.23, 2.003], [13.964, 11.028, 11.081], [7.215, 8.169, 12.398], [10.011, 10.683, 9.595], [6.957, 8.193, 9.675], [1.973, 10.817, 14.886], [11.702, 11.039, 12.601], [4.373, 9.483, 0.221], [9.509, 13.376, 9.031], [0.458, 8.876, 13.653], [6.056, 10.551, 13.161], [2.287, 4.249, 11.159], [1.532, 6.332, 14.492], [12.644, 10.68, 0.346], [4.961, 4.867, 11.076], [2.788, 8.458, 11.022]]}}, "structure_relaxed_by_dft": {"cubic_cell_side_angstrom": 14.978, "positions_angstrom": {"Ge": [[12.65, 8.817, 5.69], [8.22, 5.988, 2.05], [5.035, 14.873, 10.376], [1.502, 0.996, 2.052], [4.669, 7.056, 9.757], [14.081, 0.829, 12.645], [2.483, 3.814, 0.864], [3.805, 10.823, 5.28], [7.99, 14.073, 0.596], [0.555, 13.182, 12.1]], "Se": [[5.616, 1.102, 5.058], [11.225, 7.088, 9.485], [14.141, 13.702, 4.998], [10.106, 4.649, 6.687], [4.677, 1.17, 12.373], [13.902, 4.812, 2.898], [0.375, 0.182, 10.764], [10.439, 9.652, 5.662], [8.736, 1.266, 7.156], [4.909, 4.261, 0.791], [5.697, 13.678, 0.03], [10.967, 12.407, 3.365], [6.266, 13.428, 7.282], [13.447, 10.296, 7.366], [2.548, 1.446, 0.031], [6.325, 4.157, 7.118], [11.739, 1.12, 12.313], [4.498, 5.355, 4.386], [12.608, 6.503, 6.134], [2.209, 13.81, 2.602], [8.229, 4.933, 14.914], [14.142, 1.304, 2.037], [6.901, 13.655, 11.244], [11.087, 13.253, 6.988], [14.56, 13.996, 14.111], [11.377, 1.153, 4.32], [2.374, 2.831, 3.412], [5.373, 1.688, 8.846], [14.499, 3.023, 13.452], [0.055, 7.014, 8.565], [1.471, 11.166, 5.034], [2.651, 14.428, 6.341], [14.08, 8.577, 3.764], [3.346, 13.335, 9.766], [8.314, 0.807, 13.943], [8.069, 4.422, 3.853], [6.435, 7.551, 2.03], [12.772, 3.972, 9.339], [1.128, 5.577, 5.499], [11.465, 3.236, 0.643], [3.939, 8.643, 4.433], [8.277, 14.978, 2.788], [11.208, 7.132, 0.34], [8.921, 3.937, 9.894], [14.289, 6.37, 11.845], [14.532, 2.279, 5.72], [10.37, 6.905, 2.528], [5.067, 12.387, 4.008], [9.002, 11.954, 0.163], [3.797, 6.641, 7.542], [11.37, 14.685, 0.713], [4.839, 10.302, 7.392], [11.129, 4.834, 12.528], [7.172, 7.596, 5.972]], "Si": [[11.266, 11.012, 7.338], [12.213, 3.031, 13.456], [1.416, 13.418, 4.716], [0.438, 3.804, 4.272], [13.646, 0.814, 4.201], [10.735, 4.911, 8.878], [1.217, 6.571, 10.512], [4.711, 6.022, 2.165], [10.544, 14.586, 2.84], [6.516, 0.695, 7.128], [11.046, 12.437, 1.071], [4.804, 14.013, 5.585], [6.385, 14.862, 13.157], [6.613, 5.479, 5.247], [13.311, 6.162, 9.769], [14.202, 6.41, 4.51], [8.438, 3.492, 7.697], [10.489, 5.064, 14.692], [4.98, 8.218, 6.423]], "Te": [[3.005, 12.283, 12.109], [2.393, 7.154, 2.038], [14.187, 11.084, 11.24], [7.191, 8.149, 12.4], [10.039, 10.795, 9.546], [6.981, 8.229, 9.668], [1.909, 10.761, 14.968], [11.824, 11.104, 12.604], [4.389, 9.567, 0.177], [9.507, 13.511, 9.05], [0.46, 8.869, 13.583], [6.165, 10.545, 13.272], [2.306, 4.297, 10.103], [1.257, 6.292, 14.684], [12.708, 10.758, 0.281], [4.808, 4.818, 11.067], [2.832, 8.388, 11.121]]}}, "run_times": ["melt and quench on a learned NEP in LAMMPS, and an anneal on PET-MAD-S 1.6, 6 runs (100 atoms): 1,132 to 1,513 s each on 4 vCPUs (AMD EPYC).", "r²SCAN+rVV10 relaxation in VASP, 6 runs (100 atoms): 387 to 2,107 s each on 16 vCPUs (AMD EPYC, Intel Xeon).", "r²SCAN response to a field in VASP, 4 runs (100 atoms): 1,671 to 3,280 s each on 16 vCPUs (AMD EPYC).", "r²SCAN+rVV10 force constants in VASP, 4 runs (100 atoms): 580 to 866 s each on 16 vCPUs (AMD EPYC, Intel Xeon).", "r²SCAN+rVV10 elastic constants in VASP, 5 runs (100 atoms): 778 to 1,526 s each on 16 vCPUs (AMD EPYC, Intel Xeon).", "HSE06 levels in VASP, 4 runs (100 atoms): 168 to 296 s each on 16 vCPUs (AMD EPYC).", "r²SCAN optical spectrum in VASP, 4 runs (100 atoms): 617 to 935 s each on 16 vCPUs (AMD EPYC).", "r²SCAN+rVV10 elastic constants in VASP, with no result: 1,474 s on 16 vCPUs (AMD EPYC)."]}